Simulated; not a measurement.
{"formula": "BaCu2GeS4", "space_group": "P3_121", "property": "the gap and the moments in a hybrid functional", "method": {"name": "a hybrid functional, starting from the crystal as relaxed in r²SCAN", "program": "dft", "settings": {"hybrid": "r2SCAN0"}, "run_in": "r²SCAN0", "as_run": ["The DFT code calculated the crystal as relaxed in r²SCAN, with no atom moved, in r²SCAN0, which has 25% exact exchange at every range, with the rest of exchange and correlation from r²SCAN."], "in_general": "Bands and any moments are made self-consistent in the hybrid from the ground state's magnetic order, with atoms held and without spin–orbit coupling. The less a crystal screens, the more exact exchange it needs. In our tests against 125 nonmagnetic solids' measured gaps, HSE06 was mostly nearer where PBE0 gave under 5 eV, which averaged 0.5 too wide. PBE0 was nearer above. Beyond 6.5 eV both fell short. The DFT code gives the levels and the moments, and our own scripts find the band edges among them."}, "notes": ["The DFT code calculated the crystal as relaxed in r²SCAN, with no atom moved, in r²SCAN0, which has 25% exact exchange at every range, with the rest of exchange and correlation from r²SCAN."], "structure": {"cell": {"a": 6.229, "c": 15.446}, "sites": [["Ba", "3a", 0.4318, 0, "1/3"], ["Cu", "6c", 0.0684, 0.4218, 0.4221], ["Ge", "3b", 0.2886, 0, "5/6"], ["S", "6c", 0.0461, 0.5306, 0.0528], ["S", "6c", 0.0944, 0.7632, 0.498]], "relaxed_in": "r²SCAN", "starting_structure": "a measured one from the Crystallography Open Database"}, "values": {"band_gap_by_r²SCAN0_in_eV": 3.27}, "notes_on_the_results": {"notes": ["Band gap (r²SCAN0): 3.27 eV, indirect, from a point near k = (0, 0, 0.19) to K. The least direct gap is 3.33 eV, at Γ. r²SCAN's own gap is 1.46 eV, and direct. Here k is in the reciprocal axes of the conventional cell."], "on_the_method": {"caveats": ["It was published in P3₁, but has P3₁21 within 0.1 Å."]}}, "run_times": {"this_calculation": ["r²SCAN0 single point with band energies (24 atoms, 36 k-points, bands at 4 k-points): 2.7 min on 16 vCPUs (AMD EPYC)."]}}